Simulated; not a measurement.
{"formula": "NiAuAl2", "space_group": "P4/mmm", "property": "relaxed structure and formation energy", "method": {"name": "r²SCAN", "program": "our DFT code", "known_error": "On alloys and other crystals with few anions or none in our tests, it missed measured formation enthalpies by 0.05 eV per atom and volumes by 1.5% on average. Its competing phases and elements may have used any of our builds. Put on one zero, their energies agreed within 0.13 meV per atom in nine of ten, but about one magnetic run in fifty ended in another state."}, "notes": ["A learned potential took the relaxation's first steps, and DFT finished it. No distortion of lower symmetry was looked for, except any that an order of spins or orbitals brings, so the crystal may be unstable against one.", "The values with spin–orbit coupling rest on a further run, with no atom moved. All the others leave it out. In our tests on six compounds, our DFT code and VASP differed by 0.01 eV per atom on average in the coupling's effect on the formation energy.", "The hull is built from a list of measured and predicted phases of these elements, in the same method. Most of those were relaxed by a learned potential and then loosely by DFT, which in a few left the potential's cell as it was.", "In our tests the cohesive energies of 22 transition metals missed by 0.4 eV per atom on average, and a compound carries its elements' errors in proportion.", "The states at the Fermi level are averaged over about 0.1 eV.", "The formation energy is relative to ferromagnetic fcc Ni, fcc Au and fcc Al.", "Our list of phases has no other structure of this formula, so none was compared."], "values": {"formation_energy_eV_per_atom": -0.464, "energy_above_hull_meV_per_atom": 78, "cohesive_energy_eV_per_atom": 4.28, "band_gap_eV": 0.0, "states_at_fermi_level_per_eV_per_atom": 0.23, "unenhanced_sommerfeld_coefficient_mJ_per_K2_per_mol_of_atoms": 0.54, "density_g_per_cm3": 9.29, "volume_Å3_per_atom": 13.83, "magnetic_order": "none", "formation_energy_with_spin_orbit_eV_per_atom": -0.477, "band_gap_with_spin_orbit_eV": 0.0, "states_at_fermi_level_with_spin_orbit_per_eV_per_atom": 0.23, "dimensions_of_bonding": 3, "is_polar": false, "nearest_neighbours_Å": {"Ni–Al": 2.5, "Au–Al": 2.75}, "neighbours": {"Ni": "8 Al at 2.50 Å [cube]", "Au": "8 Al at 2.75 Å and 4 Au at 2.96 Å", "Al": "4 Ni at 2.50 Å, 5 Al (1 at 2.74 and 4 at 2.96 Å) and 4 Au at 2.75 Å"}, "shortest_distances_of_other_pairs_Å": {"Ni–Ni": 2.96, "Ni–Au": 3.15}, "lowest_mixture_of_other_formulas": [{"formula": "NiAl", "space_group": "Pm-3m", "share_of_atoms": 0.5, "formation_energy_eV_per_atom": -0.676, "structure_is_from": "the Materials Project"}, {"formula": "Au7Al4", "space_group": "P2_1/m", "share_of_atoms": 0.275, "formation_energy_eV_per_atom": -0.349, "structure_is_from": "our own calculations"}, {"formula": "AuAl2", "space_group": "Fm-3m", "share_of_atoms": 0.225, "formation_energy_eV_per_atom": -0.483, "structure_is_from": "the Materials Project"}], "energy_above_that_mixture_meV_per_atom": 78}, "structure": {"cell": {"a": 2.964, "c": 6.3}, "sites": [["Ni", "1a", 0, 0, 0], ["Au", "1b", 0, 0, 0.5], ["Al", "2h", 0.5, 0.5, 0.2171]], "relaxed_in": "r²SCAN", "before_relaxation": {"source": "a calculated one from the Alexandria database", "space_group": "P4/mmm", "cell": {"a": 3.001, "c": 6.333}, "sites": [["Ni", "1a", 0, 0, 0], ["Au", "1b", 0, 0, 0.5], ["Al", "2h", 0.5, 0.5, 0.2173]]}}, "notes_on_the_results": {"notes": ["No lower state came from starting with parallel spins."]}, "run_times": {"relaxation_and_ground_state": ["The learned potential PET-OMat, first guess at the structure, which DFT may not use (4 atoms): 9 s on 4 vCPUs (AMD EPYC).", "Our DFT code, r²SCAN single point, 4 runs (4 atoms): from 4 s (192 k-points, spin-polarised) to 7 s (576 k-points, spin-polarised, light settings) on 4 vCPUs, summing to 20 s.", "Our DFT code, r²SCAN relaxation (4 atoms, 648 k-points, 6 steps): 8 s on 4 vCPUs (Intel Xeon).", "Our DFT code, r²SCAN relaxation (4 atoms, 3,584 k-points, 5 steps): 12 s on 16 vCPUs (Intel Xeon).", "Our DFT code, r²SCAN single point with band energies (4 atoms, 784 k-points, bands at 337 k-points): 6 s on 4 vCPUs (AMD EPYC).", "Our DFT code, r²SCAN single point with density of states (4 atoms, 2,744 k-points): 13 s on 4 vCPUs (Intel Xeon).", "Our DFT code, r²SCAN+SOC single point with density of states (4 atoms, 2,744 k-points): 10 s on 16 vCPUs (Intel Xeon).", "Together these used 9.6 vCPU-minutes."]}}